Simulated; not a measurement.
{"formula": "ErPdSb", "space_group": "F-43m", "property": "relaxed structure and ground state", "method": {"name": "revPBE", "program": "our DFT code", "in_general": "The crystal is relaxed with density functional theory in our DFT code, a plane-wave PAW code, using revPBE, a GGA functional, with spin. DFT starts from a learned potential's guess (PET-MAD or PET-OMat) where that lies near the starting structure, and from the starting structure too where the guess goes far. A few collinear magnetic orders are tried wherever a moment survives, and the relaxation keeps the starting symmetry unless such an order lowers it. All this is at 0 K, for perfectly ordered crystals, without zero-point energy, spin–orbit coupling, a Hubbard U or long-range dispersion forces.", "caveats": ["Holding 4f in the core can leave false steps in formation energy against La and Lu, which keep it in the valence. We haven't measured them in revPBE. A frozen 4f shell overstates the lanthanides' contraction. In our r²SCAN tests against measured cells, insulators' volumes were typically 2% too large with Pr or Nd and 1 to 2% too small with Dy to Tm, against 0.5% too large with Y, La or Lu.", "Our PAW files hold the 4f electrons of Er in the core, as those of a trivalent ion, so its 4f moments and levels are left out unless a method treats that shell by name."]}, "notes": ["Er is calculated as trivalent, with its 4f electrons held in the core, so their moment and levels are left out. Its PAW file is pslibrary's, regenerated by Quantum ESPRESSO 7.5's atomic code with an added f projector that was set by agreement with VASP.", "Holding 4f in the core can leave false steps in formation energy against La and Lu, which keep it in the valence. We haven't measured them in revPBE. A frozen 4f shell overstates the lanthanides' contraction. In our r²SCAN tests against measured cells, insulators' volumes were typically 2% too large with Pr or Nd and 1 to 2% too small with Dy to Tm, against 0.5% too large with Y, La or Lu."], "structure": {"cell": {"a": 6.605}, "sites": [["Er", "4a", 0, 0, 0], ["Pd", "4c", 0.25, 0.25, 0.25], ["Sb", "4b", 0.5, 0.5, 0.5]], "relaxed_in": "revPBE", "starting_structure": "a calculated one from the Materials Project", "before_relaxation": {"space_group": "F-43m", "cell": {"a": 6.524}, "sites": [["Er", "4a", 0, 0, 0], ["Pd", "4c", 0.25, 0.25, 0.25], ["Sb", "4b", 0.5, 0.5, 0.5]]}}, "values": {"volume_Å3_per_atom": 24.02, "density_g_per_cm3": 9.11, "formation_energy_eV_per_atom": -1.091, "band_gap_eV": 0.21, "least_direct_gap_eV": 0.63, "magnetic_order_without_4f_moments": "none"}, "notes_on_the_results": {"notes": ["Relaxed ErPdSb: space group F-43m, 3 atoms in the primitive cell, 24.02 Å³ per atom, 9.11 g/cm³", "Neighbours: Er has 4 Pd at 2.86 Å and 6 Sb at 3.30 Å. Pd has 4 Sb at 2.86 Å and 4 Er at 2.86 Å. Sb has 4 Pd at 2.86 Å and 6 Er at 3.30 Å.", "Formation energy: −1.091 eV per atom, from hcp Er (space group P6_3/mmc), fcc Pd (space group Fm-3m, ferromagnetic in revPBE, unlike the real metal) and rhombohedral Sb (space group R-3m).", "Magnetism: no moments survive from a start with parallel spins. Er's 4f moment is left out, since its 4f electrons are held in the core.", "Band gap (revPBE): 0.21 eV, indirect, from Γ to X. The least direct gap is 0.63 eV, at Γ."]}, "run_times": {"this_calculation": ["Our DFT code, revPBE single point, 4 runs (3 atoms): from 2 s (6×6×6 k-mesh, light settings) to 4 s (5×5×5 k-mesh, spin-polarised) on 4 vCPUs (Intel Xeon), summing to 12 s.", "Our DFT code, revPBE relaxation (3 atoms, 7×7×7 k-mesh, 5 steps): 13 s on 4 vCPUs (Intel Xeon).", "Our DFT code, revPBE single point with band energies, 2 runs (3 atoms, 7×7×7 k-mesh): 3 s (bands at 8 k-points) and 6 s (bands at 72 k-points) on 4 vCPUs (Intel Xeon).", "Together these used 2.3 vCPU-minutes."]}}